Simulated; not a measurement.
{"formula": "Na3Cr2PaTe6", "space_group": "C2/m", "property": "relaxed structure and formation energy", "method": {"name": "r²SCAN+rVV10", "program": "dft", "known_error": "On compounds of Pa to Cm in our tests, with or without rVV10, it missed over 50 measured formation enthalpies by 0.07 to 0.08 eV per atom and 147 volumes by 2.2% on average. Its competing phases and elements may have used any of our builds. Put on one zero, their energies agreed within 0.13 meV per atom in nine of ten, but about one magnetic run in fifty ended in another state."}, "notes": ["A learned potential took the relaxation's first steps, and DFT finished it. No distortion of lower symmetry was looked for, except any that an order of spins or orbitals brings, so the crystal may be unstable against one.", "The values with spin–orbit coupling rest on a further run, with no atom moved and the spins started along c. All the others leave it out. With Pa to Cm we haven't tested the coupling's effect on the formation energy against measurement, and it can differ much between functionals and between programs.", "The hull is built from a list of measured and predicted phases of these elements, in the same method. Most of those were relaxed by a learned potential and then loosely by DFT, which in a few left the potential's cell as it was.", "In our tests the cohesive energies of 22 transition metals missed by 0.4 eV per atom on average, and a compound carries its elements' errors in proportion.", "In our tests the cohesive energies of Th to Cm missed by up to 1 eV per atom.", "The states at the Fermi level are averaged over about 0.1 eV.", "A label such as Na1 counts that element's sites, in the structure's order.", "Our list of phases has no other structure of this formula, so none was compared.", "Few compounds of Pa have been made, so a missing competing phase is likelier than usual.", "A partly filled 5f shell has several states in r²SCAN, and a calculation can end in one that is up to 0.1 eV per atom above the lowest, with another gap and another ranking of the magnetic orders. In our tests, r²SCAN's volumes for metals with moments on uranium, plutonium or americium ran from 6% too small to 15% too large.", "Protactinium has no stable isotope, so this crystal is radioactive.", "r²SCAN+rVV10 can give a metal moments that are too large, or that the real one lacks, and can choose the wrong order.", "r²SCAN puts the magnetic metals Cr, Fe and Co too low in energy beside many of their compounds, so this crystal's energy above the hull may be too high."], "caution": "Some of these results are doubtful; see the notes after them.", "values": {"formation_energy_eV_per_atom": -0.86, "energy_above_hull_meV_per_atom": 40, "cohesive_energy_eV_per_atom": 3.59, "band_gap_eV": 0.0, "states_at_fermi_level_per_eV_per_atom": 0.3, "unenhanced_sommerfeld_coefficient_mJ_per_K2_per_mol_of_atoms": 0.71, "density_g_per_cm3": 5.75, "volume_Å3_per_atom": 28.15, "magnetic_order": "ferromagnetic", "kind_of_order_is_decided_in_this_method": false, "net_moment_μB_per_formula_unit": 8.0, "formation_energy_with_spin_orbit_eV_per_atom": -0.859, "band_gap_with_spin_orbit_eV": 0.0, "states_at_fermi_level_with_spin_orbit_per_eV_per_atom": 0.33, "dimensions_of_bonding": 3, "is_polar": false, "nearest_neighbours_Å": {"Cr–Te": 2.86, "Pa–Te": 3.03, "Na–Te": 3.1}, "neighbours": {"Na1": "6 Te (2 at 3.10 and 4 at 3.23 Å) [NaTe₆ octahedron, angles 80 to 100°]", "Na2": "6 Te (2 at 3.14, 2 at 3.19 and 2 at 3.24 Å) [NaTe₆ octahedron, angles 79 to 103°]", "Cr": "6 Te (4 at 2.86 and 2 at 2.87 Å) [CrTe₆ octahedron, angles 85 to 93°]", "Pa": "6 Te at 3.03 Å [PaTe₆ octahedron, angles 86 to 94°]", "Te1": "2 Cr at 2.86 Å, 1 Pa at 3.03 Å and 3 Na (1 at 3.10 and 2 at 3.19 Å)", "Te2": "2 Cr at 2.86 and 2.87 Å, 1 Pa at 3.03 Å and 3 Na (1 at 3.14, 1 at 3.23 and 1 at 3.24 Å)"}, "shortest_distances_of_other_pairs_Å": {"Na–Na": 3.99}, "lowest_mixture_of_other_formulas": [{"formula": "Na2PaTe3", "space_group": "C2/m", "share_of_atoms": 0.5, "formation_energy_eV_per_atom": -1.164, "structure_is_from": "Alexandria"}, {"formula": "NaCrTe2", "space_group": "P-3m1", "share_of_atoms": 0.333, "formation_energy_eV_per_atom": -0.754, "structure_is_from": "OQMD"}, {"formula": "Cr3Te4", "space_group": "C2/m", "share_of_atoms": 0.146, "formation_energy_eV_per_atom": -0.456, "structure_is_from": "the Materials Project"}, {"formula": "Cr", "share_of_atoms": 0.021}], "energy_above_that_mixture_meV_per_atom": 40}, "structure": {"cell": {"a": 7.254, "b": 12.531, "c": 7.815, "beta": 108.01}, "sites": [["Na", "2a", 0, 0, 0], ["Na", "4g", 0, 0.3408, 0], ["Cr", "4h", 0, 0.1677, 0.5], ["Pa", "2d", 0, 0.5, 0.5], ["Te", "4i", 0.2201, 0, 0.7179], ["Te", "8j", 0.2494, 0.3241, 0.7215]], "relaxed_in": "r²SCAN+rVV10", "before_relaxation": {"source": "a calculated one from the Alexandria database", "space_group": "C2/m", "cell": {"a": 7.255, "b": 12.551, "c": 7.968, "beta": 107.67}, "sites": [["Na", "2a", 0, 0, 0], ["Na", "4g", 0, 0.3409, 0], ["Cr", "4h", 0, 0.1675, 0.5], ["Pa", "2d", 0, 0.5, 0.5], ["Te", "4i", 0.218, 0, 0.7144], ["Te", "8j", 0.2486, 0.3236, 0.7166]]}}, "notes_on_the_results": {"notes": ["Through its 6 Te, each Na shares edges with 6 Na, 4 Cr and 2 Pa, and corners with 4 Cr and 2 Pa. Through its 6 Te, Cr shares edges with 6 Na, 3 Cr and 3 Pa, and corners with 6 Na. Through its 6 Te, Pa shares edges with 6 Na and 6 Cr, and corners with 6 Na.", "The formation energy is relative to bcc Na, antiferromagnetic bcc Cr, tetragonal Pa and trigonal Te.", "The moments on protactinium are the spins alone, without the orbital moment, which opposes the spin and is usually as large or larger. The real moments on protactinium, and their order, may be quite different, and in many such metals they vanish.", "The magnetic order is undecided, since the lowest states are too close to rank with confidence.", "It has no gap, as the valence and conduction bands overlap, by at least 0.26 eV. DFT can miss strong correlation in the 5f bands of protactinium, so the real states at the Fermi level may be quite different.", "With spin–orbit coupling it has no gap, as the valence and conduction bands, of both spins together, overlap by at least 0.25 eV. Without it there is none, as they overlap by at least 0.26 eV. The two overlaps come from different k-points, so a change in them needn't all be the coupling's."]}, "run_times": {"relaxation_and_ground_state": ["The learned potential PET-OMat, first guess at the structure, which DFT may not use (12 atoms): 11 s on 4 vCPUs (Intel Xeon).", "r²SCAN+rVV10 single point (12 atoms, 30 k-points, spin-polarised): 37 s on 4 vCPUs (Intel Xeon).", "r²SCAN+rVV10 single point, 24 runs (spin-polarised): from 10 s (24 atoms, 60 k-points, light settings) to 2.6 min (48 atoms, 72 k-points) on 16 vCPUs, summing to 18 min.", "r²SCAN+rVV10 relaxation (12 atoms, 5×5×5 k-mesh, spin-polarised, 6 steps): 72 s on 16 vCPUs (Intel Xeon).", "r²SCAN+rVV10 single point with band energies, 4 runs (12 atoms, 288 k-points, spin-polarised): from 18 s (bands at 30 k-points) to 1.7 min (bands at 215 k-points) on 16 vCPUs, summing to 4.0 min.", "r²SCAN+rVV10 single point with density of states (12 atoms, 63 k-points, 504-point k-mesh for the density of states, spin-polarised): 34 s on 16 vCPUs (Intel Xeon).", "r²SCAN+rVV10+SOC single point with density of states (12 atoms, 63 k-points, 504-point k-mesh for the density of states): 2.1 min on 16 vCPUs (Intel Xeon).", "r²SCAN+rVV10+SOC single point with band energies (12 atoms, 63 k-points, bands at 19 k-points): 72 s on 16 vCPUs (Intel Xeon).", "Together these used 7.2 vCPU-hours."]}}